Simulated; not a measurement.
{"formula": "ZrNb2Mn9", "space_group": "R-3m", "property": "electric field gradients and quadrupole couplings", "method": {"name": "r²SCAN", "program": "dft", "known_error": "In our tests on 74 crystals, none a known magnet or with a U, 83 quadrupole couplings lay typically 10% from the measured ones, but small ones can be far off, and in four salts with nearly degenerate d orbitals Fe's Mössbauer splittings were mostly 1.6 to 3 times too large."}, "notes": ["The gradients are for atoms at rest. Vzz is the tensor's principal value of largest size. A coupling is the size of eQVzz/h, for the isotope's tabulated quadrupole moment Q (Stone, IAEA, INDC(NDS)-0833, 2021). A site's number counts its element's sites in the structure's order.", "The remaining notes are on the crystal's structure and ground state.", "r²SCAN can give a metal moments that are too large, or that the real one lacks, and can choose the wrong order.", "r²SCAN's large moments on Mn made several metals' volumes over 5% too large in our tests."], "caution": "Some of these results are doubtful; see the notes after them.", "structure": {"cell": {"a": 5.054, "c": 24.321}, "sites": [["Zr", "3a", 0, 0, 0], ["Nb", "6c", 0, 0, 0.1419], ["Mn", "3b", 0, 0, 0.5], ["Mn", "6c", 0, 0, 0.3368], ["Mn", "18h", 0.1619, 0.8381, 0.2472]], "relaxed_in": "r²SCAN", "starting_structure": "a calculated one from the Alexandria database"}, "values": {"sites": {"Zr": {"Vzz_1e21_V_per_m2": -2.79, "asymmetry": 0.35, "isotope": "91Zr", "quadrupole_coupling_size_MHz": 11.9, "highest_NQR_line_MHz": 3.48}, "Nb": {"Vzz_1e21_V_per_m2": -2.09, "asymmetry": 0.41, "Vzz_axis": "towards a neighbouring Mn", "isotope": "93Nb", "quadrupole_coupling_size_MHz": 16.1, "highest_NQR_line_MHz": 2.65}, "Mn1": {"Vzz_1e21_V_per_m2": -3.39, "asymmetry": 0.46, "isotope": "55Mn", "quadrupole_coupling_size_MHz": 27.1, "highest_NQR_line_MHz": 7.82}, "Mn2": {"Vzz_1e21_V_per_m2": -3.61, "asymmetry": 0.11, "isotope": "55Mn", "quadrupole_coupling_size_MHz": 28.8, "highest_NQR_line_MHz": 8.62}, "Mn3": {"Vzz_1e21_V_per_m2": -2.33, "asymmetry": 0.52, "isotope": "55Mn", "quadrupole_coupling_size_MHz": 18.6, "highest_NQR_line_MHz": 5.31}}}, "ground_state": {"method": "r²SCAN", "program": "dft", "energy_above_hull_meV_per_atom": 60, "magnetic_order": "antiferromagnetic"}, "notes_on_the_results": {"notes": ["By Löwdin's projections, Nb's d orbitals hold 4.50 electrons, and dxy + dx²−y² − (dxz + dyz)/2 − dz² is −0.05, with z along the axis of Vzz. These counts move charge from anions to cations, so they compare only between sites with like neighbours, and to about 0.03 electron. A positive imbalance makes Vzz more positive, but uneven p orbitals, which aren't counted, often outweigh it.", "At Zr, Mn1, Mn2 and Mn3, a coarser mesh of k-points may change the gradient by up to a quarter, or by 0.04 × 10²¹ V/m² where it is small.", "The gradients are those of the magnetic state, whose order, uneven filling of the orbitals or slight distortion can give a site a gradient or an asymmetry that the structure's symmetry forbids. Where it makes a site's atoms differ, the largest is given. Vzz runs from −2.33 to +1.73 at Mn3. An NQR line leaves out the hyperfine field of that order, which would split it.", "The remaining notes are on the crystal's structure and ground state.", "In its magnetic order, a distortion strains the crystal by up to 1.1% and shifts atoms by up to 0.09 Å, which is averaged out in the structure that is given."]}, "run_times": {"this_property": ["r²SCAN single point with electric field gradients, 2 runs (24 atoms, spin-polarised): 94 s (270 k-points) and 3.4 min (600 k-points) on 16 vCPUs (AMD EPYC).", "r²SCAN single point (24 atoms, 270 k-points, spin-polarised): 1.9 min on 16 vCPUs (AMD EPYC).", "Together these used 1.8 vCPU-hours."]}}